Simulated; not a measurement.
{"formula": "Y2SnF8", "space_group": "C2/m", "property": "orbital make-up of the electronic states", "method": {"name": "r²SCAN, with Löwdin's projections of the states", "program": "our DFT code", "known_error": "In our tests on 61 crystals, our DFT code and VASP agreed within 0.05 eV on a centre and 1 point on a share nine times in ten, but another choice of orbitals often changes a share by 10 to 60% of itself, and typically moves a centre by 0.1 eV, or by 0.3 for an early metal's d and 0.7 for a metal's p."}, "notes": ["Our DFT code projects the states on free atoms' orbitals, made orthogonal by Löwdin's method, and our own script averages over energy, so counts and shares are approximate.", "A shell's centre is the mean energy of the middle 80% of its filled states, over all its element's atoms, and its marks are the means around their 10% and 90% points. Its count includes its share of the bonds, so a formally empty shell has one too.", "What a shell has below the lowest energy that is counted, as in the 2s bands of N, O and F, is left out, so its count can be short.", "Energies are from the valence-band top, and states are counted down to −12 eV, or −17 for Sn 5s. A shell may have gaps between its marks, so its centre is a mean and needn't be a level. Weight in a distant band can pull a mark far out, and the centre too.", "The shares of the highest filled and the lowest empty state are means over any states that are degenerate with them. Those within 0.3 eV can differ, since a flatter band nearby can outweigh that state.", "The rest of the states lies in shells that aren't named, such as most elements' outer s, or in no orbital, as between the atoms. Most metals' empty p shells aren't projected on, so their neighbours' counts and shares take in part of that weight.", "The d shell of Y is wide enough to take in part of the neighbours' states, so its weight in the filled states can be too high.", "These states are calculated without spin–orbit coupling, which would split Sn 5p.", "The remaining notes are on the crystal's structure and ground state.", "The gap of a halide in r²SCAN is typically 25 to 35% too narrow, by our tests."], "structure": {"cell": {"a": 14.723, "b": 3.677, "c": 5.62, "beta": 109.8}, "sites": [["Y", "4i", 0.3193, 0, 0.3124], ["Sn", "2a", 0, 0, 0], ["F", "4i", 0.1026, 0, 0.4666], ["F", "4i", 0.1841, 0, 0.9604], ["F", "4i", 0.2867, 0, 0.6729], ["F", "4i", 0.4538, 0, 0.2114]], "relaxed_in": "r²SCAN", "starting_structure": "a calculated one from the Alexandria database"}, "values": {"filled_shells": {"Y 4d": {"electrons_per_atom": 0.9, "centre_eV": -4.78, "lower_mark_eV": -5.8, "upper_mark_eV": -3.4}, "Sn 5s": {"electrons_per_atom": 1.9, "centre_eV": -3.17, "lower_mark_eV": -6.7, "upper_mark_eV": -0.2}, "Sn 5p": {"electrons_per_atom": 0.7, "centre_eV": -4.7, "lower_mark_eV": -5.6, "upper_mark_eV": -3.6}, "F 2p": {"electrons_per_atom": 5.6, "centre_eV": -3.95, "lower_mark_eV": -5.4, "upper_mark_eV": -2.8}}, "shares_within_0.3_eV_of_the_valence_band_top_percent": {"Sn 5s": 53, "F 2p": 44, "Y 4d": 1, "the rest": 2}, "shares_within_0.3_eV_of_the_conduction_band_bottom_percent": {"Sn 5p": 77, "F 2p": 10, "Y 4d": 2, "the rest": 10}, "shares_of_the_highest_filled_state_percent": {"Sn 5s": 53, "F 2p": 46, "the rest": 1}, "shares_of_the_lowest_empty_state_percent": {"Sn 5p": 75, "F 2p": 9, "Y 4d": 1, "the rest": 15}}, "ground_state": {"method": "r²SCAN", "program": "our DFT code", "energy_above_hull_meV_per_atom": 59, "magnetic_order": "none"}, "run_times": {"this_property": ["Our DFT code, r²SCAN single point with density of states (11 atoms, 245 k-points, 2,816-point k-mesh for the density of states): 33 s on 16 vCPUs (AMD EPYC)."]}}